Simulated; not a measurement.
{"title": "Next cycle's ligand exchange, on α-cristobalite SiO₂(101) with 4.9 single silanols per nm²: first AlMe₃ monomer binds at O–H and loses Me as CH₄; then H₂O replaces the grafted group's Me with OH, releasing CH₄ (twice); and in this step LaCp₃ binds at the grafted group's O–H and loses Cp as CpH", "sort": "next cycle's ligand exchange", "process": "Steps of this sort occur in a precursor's half-cycle of atomic layer deposition. These molecules and this surface are one of many combinations that were calculated for comparison, and need not be a working process.", "equation": "Al–O–H* + LaCp₃ → Al–O–La(C₅H₅)₂* + CpH", "notation": "A star marks what is bound to the surface. The atoms before a grafted atom count the surface's hydrogens that its ligands have taken, and it may be bonded to more. Me is methyl and Cp is cyclopentadienyl.", "surface": "α-cristobalite SiO₂(101) with 4.9 single silanols per nm², carrying the product of O–H* + AlMe₃ → O–AlMe₂* + CH₄, and then of O–AlMe₂* + H₂O → O–AlMe(OH)* + CH₄, and then of O–AlMe(OH)* + H₂O → O–Al(OH)₂* + CH₄. As first prepared, its Al atom was bonded to one O and one OH of the face's own", "molecules": ["AlMe₃, trimethylaluminium (TMA)", "H₂O, water", "LaCp₃, tris(cyclopentadienyl)lanthanum", "CpH, cyclopentadiene"], "series": [{"series": "on α-cristobalite SiO₂(101) with 4.9 single silanols per nm², at a grafted M–OH: LaCp₃ binds at O–H and loses Cp as CpH", "what_changes": "the hydroxide or amide that is grafted beneath", "here": "Al(OH)₂"}], "method": {"slab": "The slab was cut from the bulk crystal, with two sheets of tetrahedra. Its lowest layers are held at the bulk's places, and their cut bonds are capped with H. Its top was annealed with the learned potential PET-MAD-S 1.6, and r²SCAN+rVV10 then chose among several forms. The cell has r²SCAN+rVV10's own lattice constants. For this record DFT relaxed all but the 40 held atoms of the slab's 116 (AlSi₃₂H₁₇O₆₆), in a periodic cell of 12.86 by 12.86 Å at 99° (1.63 nm²) that is 27.5 Å high. Any DFT that went into making the slab beforehand, as for its lattice constants, was done in our DFT code, another plane-wave PAW code.", "dft": "Plane-wave PAW DFT in VASP 6.6.1, with a cutoff of 500 eV, the Γ point alone, Gaussian smearing of 0.01 eV and a dipole correction. Each gas is one molecule in a box, at the same cutoff. The PAW datasets are VASP's Al, C_GW_new, H_GW, La_GW, O_GW_new and Si, whose projectors are applied in real space on slabs. Structures were converged on r²SCAN+rVV10's own forces, to 0.03 eV/Å unless a doubt says otherwise, by our optimiser, in which a learned potential only chooses the next point. Each energy is then a single point from a fresh start, with its total moment held at a whole number. Where a closed shell on a slab had orbitals that polarise easily, or a narrow gap, a start with opposed moments was tried too, and a triplet if that won, if the gap was narrow or, in r²SCAN+rVV10, if one atom had filled and empty levels close together. A molecule with a small gap was tried at other total moments. Other methods began from r²SCAN+rVV10's moments, and on a slab kept an open shell's total. The lowest state is given, and that search can miss a lower one. The values in HSE06-D3(BJ), rev-vdW-DF2 and RPBE are such single points on r²SCAN+rVV10's structures, and not those methods' own minima or saddles. RPBE has no dispersion term, so can put a state that dispersion binds, as it does a large adsorbed molecule, far too high. Short launches in RPBE start each run, seed its spins, and print the charges of r²SCAN+rVV10's orbitals, which they then hold still. Their energies and forces, of which VASP can warn, aren't used.", "search": "Paths were searched with the potential PET-MAD (PET-MAD-S 1.6, learned from r²SCAN without spin), with D3(BJ) added. From 6 choices of reacting atoms it relaxed 208 poses with the bonds half made, tried to climb from 32 of them to saddles, and drove the bonds from 20 other starts, and found 39 paths, repeats included. The choices were of these sorts: at an OH bonded to one Al, with that group's own hydrogen; at an OH bonded to one Al, with the proton of a neighbour, an OH bonded to one Al. A second learned potential made 181 further searches for saddles and relaxed 200 poses of the adsorbed gas. 6 of the lowest paths were then tried in DFT. The record gives one that runs downhill from the gas if there is one, and otherwise the lowest, preferring those without side reactions. Each saddle has a negative curvature in DFT, and was followed down on both sides. A lower path, or another reaction altogether, may exist. Any barrier between the gas and the path's start wasn't searched for in DFT.", "zero_point_terms": "They are harmonic, from the vibrations of 16 atoms at and around the reacting bonds, with all the others held. Each is for r²SCAN+rVV10's own states, and needn't suit a method whose value is between others. None is given for a value whose free molecule isn't wholly among those atoms. DFT's are from central differences of 0.03 Å, which soften the turning of an X–H, so that a free H₂'s or HF's reads up to about 200i cm⁻¹. "}, "known_errors": ["This sort of step missed our check against measurements. Against 4 measured apparent activation energies, of silanes with silica's OH and of water with Al–CH₃, with zero-point terms added, r²SCAN+rVV10 was off by 0.27 eV on average (31% of their mean size), and too low in 2. On the same structures the error was 0.26 eV (30%) in HSE06-D3(BJ), 0.28 eV (33%) in rev-vdW-DF2, 0.48 eV (56%) in RPBE. Of 5 differences over 0.3 eV between those cases, r²SCAN+rVV10 had the right sign in 3, and was off by 0.45 eV (55%) on average. One reference was measured in supercritical CO₂, and one is our slope through two measured rates. No barrier of a metal precursor, or on a nitride, was checked. As a rough test of energies, one molecule's ligand exchanges in r²SCAN+rVV10 released this share of a whole cycle's measured heat, which includes the film's condensation: 72% for Al₂O₃. These checks, and any counts of repeated searches, are from calculations in our DFT code, another code. On our DFT code's structures for 81 cases, VASP's barriers and energies differed from that code's by a mean 0.016 eV in r²SCAN+rVV10 (1.4% of their mean size), by 0.009 eV or less in HSE06-D3(BJ) and RPBE (under 1%), and by 0.031 eV in rev-vdW-DF2 (3%). In the 38 quickest of 64 cases that were repeated whole, r²SCAN+rVV10's values differed by a median 0.013 eV (1%). But three of those searches ended with another path or site, and had values up to fourfold, or 1.5 eV, apart.", "In 97 random steps of this kind, searched with one potential, a second search with twice the tries found a path more than 0.1 eV lower, or one with no barrier, in 16, where barriers averaged 0.9 eV. Three slower ones hadn't ended, and neither search can find a mechanism that wasn't among its routes.", "In our DFT code, a finer k-mesh moved barriers and reaction energies by under 0.01 eV on average (under 1%), and by 0.17 eV at most.", "Energies are electronic ones, extrapolated to no smearing, with no zero-point, thermal or entropy terms and no spin–orbit coupling. They hold for this slab and coverage, and the slab's size wasn't varied for this case."], "doubts": ["Some of these results are doubtful; see the notes after them."], "reacting_bonds": {"site_and_mechanism": "at an OH bonded to one Al, with the proton of a neighbour, an OH bonded to one Al", "bonds_to_form": ["H116–C128", "La117–O111"], "bonds_to_break": ["O114–H116"], "pairs_that_the_search_drew_together": ["H113–O114"], "bonds_free_to_break_or_stay": ["La117–C128", "La117–C129", "La117–C130", "La117–C131", "La117–C132", "O111–H113"]}, "outcome": "One saddle was found on the path. The path's largest rise is from the path's end to the products apart.", "values": [{"quantity": "barrier", "definition": "The energy of the saddle less that of the adsorbed complex. The path itself starts 0.10 eV above the latter, and no barrier between those two was calculated.", "eV": {"r²SCAN+rVV10": 0.47, "HSE06-D3(BJ)": 0.54, "rev-vdW-DF2": 0.41, "RPBE": 0.43}, "agreement": "The slab's 3 methods with dispersion span 0.13 eV, or 28% of r²SCAN+rVV10's value.", "zero_point_term_to_add_eV": {"r²SCAN+rVV10": -0.14}}, {"quantity": "saddle's energy from the gas"}, {"quantity": "reverse barrier", "definition": "The energy of the saddle less that of the path's end.", "eV": {"r²SCAN+rVV10": 0.64, "HSE06-D3(BJ)": 0.74, "rev-vdW-DF2": 0.6, "RPBE": 0.7}, "agreement": "The slab's 3 methods with dispersion span 0.14 eV, or 22% of r²SCAN+rVV10's value.", "zero_point_term_to_add_eV": {"r²SCAN+rVV10": -0.13}}, {"quantity": "largest rise", "definition": "Each method's own largest rise from one state to a later one, between the reactants and the products, among the states that it calculated. In r²SCAN+rVV10 it's from the path's end to the products apart.", "eV": {"r²SCAN+rVV10": 0.92, "HSE06-D3(BJ)": 0.86, "rev-vdW-DF2": 0.82, "RPBE": 0.45}, "agreement": "The slab's 3 methods with dispersion span 0.10 eV, or 11% of r²SCAN+rVV10's value.", "zero_point_term_to_add_eV": {"r²SCAN+rVV10": -0.04}}, {"quantity": "adsorption energy"}, {"quantity": "reaction energy"}, {"quantity": "reaction energy to the lowest product found"}, {"quantity": "reaction energy before anything leaves"}, {"quantity": "desorption energy of what leaves", "definition": "The energy of the products apart less that of the path's end. It includes the surface's relaxation afterwards, and no barrier to it was searched for.", "eV": {"r²SCAN+rVV10": 0.92, "HSE06-D3(BJ)": 0.86, "rev-vdW-DF2": 0.82, "RPBE": -0.27}, "agreement": "The slab's 3 methods with dispersion agree on the sign, and span 0.10 eV, or 11% of r²SCAN+rVV10's value. RPBE, without dispersion, has the opposite sign to r²SCAN+rVV10.", "zero_point_term_to_add_eV": {"r²SCAN+rVV10": -0.04}}], "rate_constants": {"about": "log₁₀ of rates in s⁻¹ over one saddle at one site, by harmonic transition-state theory. Each takes its method's energies, and r²SCAN+rVV10's quantum vibrations of the atoms that the zero-point terms cover, with those under 50 cm⁻¹ raised to that. The spread is that of the methods with dispersion. It isn't the whole error, since tunnelling, other paths, anharmonic motion and the other atoms' entropy are left out. None is given where a barrier is too low for the theory, or from a molecule that the method binds by under 3kT. They haven't been checked against measurements, and aren't rates of growth or etching.", "tables": [{"of": "From the adsorbed complex over the saddle. The molecule can desorb instead, so this doesn't rank gases by how readily they react. The products lie above this saddle, so the whole step can be far slower.", "rates": [{"celsius": 100, "log10_per_second": {"r²SCAN+rVV10": 8.4, "HSE06-D3(BJ)": 7.3, "rev-vdW-DF2": 9.1, "RPBE": null}, "spread_in_decades": 1.8}, {"celsius": 200, "log10_per_second": {"r²SCAN+rVV10": 9.4, "HSE06-D3(BJ)": 8.5, "rev-vdW-DF2": 10.0, "RPBE": null}, "spread_in_decades": 1.5}, {"celsius": 300, "log10_per_second": {"r²SCAN+rVV10": 10.0, "HSE06-D3(BJ)": 9.3, "rev-vdW-DF2": 10.5, "RPBE": null}, "spread_in_decades": 1.2}, {"celsius": 400, "log10_per_second": {"r²SCAN+rVV10": 10.5, "HSE06-D3(BJ)": 9.9, "rev-vdW-DF2": 10.9, "RPBE": null}, "spread_in_decades": 1.0}]}, {"of": "Backwards from the path's end over the saddle. The molecule can desorb instead, so this doesn't rank gases by how readily they react.", "rates": [{"celsius": 100, "log10_per_second": {"r²SCAN+rVV10": 5.4, "HSE06-D3(BJ)": 4.1, "rev-vdW-DF2": 6.0, "RPBE": null}, "spread_in_decades": 1.9}, {"celsius": 200, "log10_per_second": {"r²SCAN+rVV10": 6.9, "HSE06-D3(BJ)": 5.9, "rev-vdW-DF2": 7.4, "RPBE": null}, "spread_in_decades": 1.5}, {"celsius": 300, "log10_per_second": {"r²SCAN+rVV10": 7.9, "HSE06-D3(BJ)": 7.0, "rev-vdW-DF2": 8.3, "RPBE": null}, "spread_in_decades": 1.3}, {"celsius": 400, "log10_per_second": {"r²SCAN+rVV10": 8.6, "HSE06-D3(BJ)": 7.9, "rev-vdW-DF2": 8.9, "RPBE": null}, "spread_in_decades": 1.0}]}]}, "notes": ["In the search for the lowest product the protons around the graft could move. So its bridging O usually keeps an H, with a neighbouring group having lost one instead, and the graft can gain a further bond to the surface. The equation shows neither.", "HSE06-D3(BJ)'s exact exchange is on VASP's coarser grid (PRECFOCK = Fast). "], "states": {"about": "All of these are r²SCAN+rVV10's, unless a key names another method. An atom's number is its place in the cell, and a bonded neighbour is any atom within about 1.3 times the sum of the covalent radii, which at a saddle can be a mere contact. Energies count from the surface before the step, with any arriving gas far away. An imaginary wavenumber is from DFT's curvature along a direction that the optimiser's model gave, so its size is roughly a lower limit. Stiff vibrations are the harmonic ones above 1300 cm⁻¹, of the atoms around the reacting bonds alone. A slab's gap and edges are those of the whole thin slab at its k-points, surface states and underside included, so they aren't the material's own. Where a molecule has no bound empty level, its LUMO is a state of its box. The dipole is the whole cell's, and is positive where its positive end is on top. Bader's charges are from VASP's smooth valence density, in basins that critic2 found, and in tests lay up to 0.23 e from those of our DFT code (about 6% of Si's, and 10% of H's). Bader's charges are left out where their basins were doubtful, and on a slab with covalent bonds between like atoms, where their signs can mislead. Hirshfeld's are on another scale, and are usually several times smaller. ", "in_order": [{"state": "the surface before the step", "is": "a minimum", "lengths_Å": {"O114–H116": 0.97, "H113–O114": 3.61, "O111–H113": 0.96}, "stiff_vibrations_per_cm": [3778, 3870], "bonded_neighbours_Å": {"O111": "H113 0.96, Al110 1.72", "H113": "O111 0.96", "O114": "H116 0.97, H115 1.00, Al110 1.90", "H116": "O114 0.97"}, "bader_charges_e": {"O111": -1.45, "H113": 0.64, "O114": -1.38, "H116": 0.71}, "hirshfeld_charges_e": {"O111": -0.36, "H113": 0.16, "O114": -0.16, "H116": 0.22}, "gap_eV": {"r²SCAN+rVV10": 6.21, "HSE06-D3(BJ)": 7.18}, "band_edges_from_the_vacuum_eV": {"r²SCAN+rVV10": {"highest_filled": -7.58, "lowest_empty": -1.37}, "HSE06-D3(BJ)": {"highest_filled": -8.5, "lowest_empty": -1.32}}, "dipole_e_Å": 0.27}, {"state": "the arriving gas", "is": "a molecule of LaC₁₅H₁₅", "lengths_Å": {"La117–C128": 2.82, "La117–C129": 2.82, "La117–C130": 2.84, "La117–C131": 2.83, "La117–C132": 2.82}, "bonded_neighbours_Å": {"La117": "15 C at 2.81 to 2.85", "C128": "H133 1.08, C132 1.41, C129 1.42, La117 2.82", "C129": "H134 1.08, C130 1.41, C128 1.42, La117 2.82", "C130": "H135 1.08, C129 1.41, C131 1.41, La117 2.84", "C131": "H136 1.08, C130 1.41, C132 1.42, La117 2.83", "C132": "H137 1.08, C128 1.41, C131 1.42, La117 2.82"}, "homo_lumo_gap_eV": {"r²SCAN+rVV10": 3.19, "HSE06-D3(BJ)": 3.77}}, {"state": "the adsorbed complex", "is": "a minimum off the path, the lowest that was found with the gas whole, which may lie at another site", "energy_eV": -1.58, "lengths_Å": {"La117–C128": 2.97, "La117–C129": 2.92, "La117–C130": 2.84, "La117–C131": 2.85, "La117–C132": 2.92, "La117–O111": 2.58, "La117–Al110": 3.89}, "bonded_neighbours_Å": {"Al110": "O103 1.72, O98 1.72, O111 1.74, O114 1.85", "O111": "H113 0.96, Al110 1.74, La117 2.58", "La117": "O111 2.58, 15 C at 2.81 to 2.97", "C128": "H133 1.09, C129 1.41, C132 1.42, La117 2.97", "C129": "H134 1.08, C130 1.41, C128 1.41, La117 2.92", "C130": "H135 1.08, C129 1.41, C131 1.42, La117 2.84", "C131": "H136 1.08, C132 1.41, C130 1.42, La117 2.85", "C132": "H137 1.08, C131 1.41, C128 1.42, La117 2.92"}, "gap_eV": {"r²SCAN+rVV10": 3.68, "HSE06-D3(BJ)": 4.28}, "dipole_e_Å": 0.1}, {"state": "the path's start", "is": "a minimum", "energy_eV": -1.49, "lengths_Å": {"H116–C128": 2.31, "La117–O111": 2.6, "O114–H116": 0.97, "H113–O114": 3.15, "La117–C128": 3.01, "La117–C129": 2.95, "La117–C130": 2.84, "La117–C131": 2.85, "La117–C132": 2.94, "O111–H113": 0.96}}, {"state": "the saddle", "is": "a saddle", "energy_eV": -1.12, "lengths_Å": {"H116–C128": 1.37, "La117–O111": 2.54, "O114–H116": 1.28, "H113–O114": 3.18, "La117–C128": 3.17, "La117–C129": 3.09, "La117–C130": 2.93, "La117–C131": 2.95, "La117–C132": 3.1, "O111–H113": 0.96}, "angles_deg": {"O114–H116–C128": 173, "La117–C128–H116": 74, "C128–La117–O111": 93, "C129–La117–O111": 111, "C130–La117–O111": 136, "C131–La117–O111": 130, "C132–La117–O111": 103, "H113–O111–La117": 108}, "imaginary_wavenumber_per_cm": 1020, "bonded_neighbours_Å": {"O111": "H113 0.96, Al110 1.77, La117 2.54", "H113": "O111 0.96", "O114": "H115 0.98, Al110 1.78", "H116": "C128 1.37", "La117": "O111 2.54, 15 C at 2.79 to 3.17", "C128": "H133 1.10, H116 1.37, C129 1.45, C132 1.45, La117 3.17", "C129": "H134 1.08, C130 1.38, C128 1.45, La117 3.09", "C130": "H135 1.08, C129 1.38, C131 1.44, La117 2.93", "C131": "H136 1.08, C132 1.38, C130 1.44, La117 2.95", "C132": "H137 1.08, C131 1.38, C128 1.45, La117 3.10"}, "gap_eV": {"r²SCAN+rVV10": 3.33, "HSE06-D3(BJ)": 4.12}, "dipole_e_Å": 0.34}, {"state": "the path's end", "is": "a minimum", "energy_eV": -1.76, "lengths_Å": {"H116–C128": 1.1, "La117–O111": 2.6, "O114–H116": 2.73, "H113–O114": 3.11, "La117–C128": 3.66, "La117–C129": 2.98, "La117–C130": 3.35, "La117–C131": 4.14, "La117–C132": 4.29, "O111–H113": 0.96}, "bonded_neighbours_Å": {"O111": "H113 0.96, Al110 1.80, La117 2.60", "H113": "O111 0.96", "O114": "H115 0.96, Al110 1.77, La117 2.56", "H116": "C128 1.10", "La117": "O114 2.56, O111 2.60, 11 C at 2.77 to 2.98", "C128": "H133 1.10, H116 1.10, C132 1.49, C129 1.50", "C129": "H134 1.09, C130 1.36, C128 1.50, La117 2.98", "C130": "H135 1.09, C129 1.36, C131 1.46", "C131": "H136 1.08, C132 1.35, C130 1.46", "C132": "H137 1.08, C131 1.35, C128 1.49"}, "gap_eV": {"r²SCAN+rVV10": 3.3, "HSE06-D3(BJ)": 4.1}, "dipole_e_Å": 0.58, "other_bonds_since_the_reactants": "O114–La117 formed"}, {"state": "the surface after the step", "is": "a minimum", "lengths_Å": {"La117–O111": 2.52, "H113–O114": 3.17, "O111–H113": 0.96}, "stiff_vibrations_per_cm": [3814], "bonded_neighbours_Å": {"O111": "H113 0.96, Al110 1.81, La117 2.52", "H113": "O111 0.96", "O114": "H115 0.96, Al110 1.78, La117 2.51", "La117": "O114 2.51, O111 2.52, 10 C at 2.78 to 2.82"}, "gap_eV": {"r²SCAN+rVV10": 3.82, "HSE06-D3(BJ)": 4.52}, "band_edges_from_the_vacuum_eV": {"r²SCAN+rVV10": {"highest_filled": -5.78, "lowest_empty": -1.96}, "HSE06-D3(BJ)": {"highest_filled": -6.19, "lowest_empty": -1.67}}, "dipole_e_Å": 0.78, "other_bonds_since_the_reactants": "O114–La117 formed"}, {"state": "the leaving gas", "is": "a molecule of C₅H₆", "lengths_Å": {"H116–C128": 1.1}, "bonded_neighbours_Å": {"H116": "C128 1.10", "C128": "H116 1.10, H133 1.10, C129 1.49, C132 1.50", "C129": "H134 1.08, C130 1.35, C128 1.49", "C130": "H135 1.08, C129 1.35, C131 1.46", "C131": "H136 1.08, C132 1.35, C130 1.46", "C132": "H137 1.08, C131 1.35, C128 1.50"}, "hirshfeld_charges_e": {"H116": 0.06, "C128": -0.07, "C129": -0.05, "C130": -0.06, "C131": -0.06, "C132": -0.05}, "homo_lumo_gap_eV": {"r²SCAN+rVV10": 4.14, "HSE06-D3(BJ)": 4.99}}]}, "structures": {"about": "Positions in Å of the reacting groups and the atoms that hold them, with the vacuum along +z. The slab is periodic in its plane, so two bonded atoms may be printed a cell apart. The minima and saddles are r²SCAN+rVV10's.", "the path's start": "Al110 3.09 11.10 14.84; O111 2.44 11.63 16.36; H113 2.99 11.78 17.14; O114 3.51 9.34 15.21; H115 4.18 8.80 14.69; H116 2.77 8.79 15.53; La117 0.19 10.80 17.36; C118 0.87 12.11 19.82; C119 2.11 11.58 19.41; C120 2.04 10.17 19.48; C121 0.76 9.82 19.96; C122 0.03 11.02 20.15; H123 0.62 13.15 19.88; H124 2.99 12.17 19.15; H125 2.85 9.47 19.25; H126 0.40 8.82 20.15; H127 -0.98 11.09 20.53; C128 0.58 8.18 15.93; C129 0.34 7.85 17.28; C130 -0.99 8.22 17.58; C131 -1.57 8.77 16.41; C132 -0.60 8.76 15.39; H133 1.40 7.80 15.32; H134 1.03 7.36 17.95; H135 -1.49 8.09 18.53; H136 -2.58 9.15 16.32; H137 -0.74 9.09 14.37; C138 -2.35 12.08 17.13; C139 -1.52 13.05 17.74; C140 -0.56 13.47 16.80; C141 -0.80 12.77 15.59; C142 -1.91 11.92 15.79; H143 -3.19 11.58 17.58; H144 -1.63 13.40 18.76; H145 0.21 14.21 16.97; H146 -0.20 12.85 14.69; H147 -2.33 11.25 15.06", "the saddle": "Al110 3.09 11.13 14.83; O111 2.46 12.01 16.23; H113 3.06 12.28 16.93; O114 3.25 9.47 15.45; H115 3.84 8.86 14.96; H116 2.15 8.88 15.72; La117 0.43 10.92 17.29; C118 1.01 12.27 19.71; C119 2.28 11.83 19.30; C120 2.32 10.42 19.39; C121 1.08 9.99 19.88; C122 0.26 11.12 20.07; H123 0.68 13.29 19.76; H124 3.11 12.48 19.02; H125 3.17 9.79 19.15; H126 0.80 8.96 20.09; H127 -0.76 11.12 20.45; C128 1.03 8.11 15.92; C129 0.74 7.84 17.32; C130 -0.58 8.18 17.57; C131 -1.18 8.63 16.34; C132 -0.22 8.59 15.35; H133 1.59 7.37 15.36; H134 1.45 7.45 18.03; H135 -1.09 8.11 18.53; H136 -2.21 8.94 16.22; H137 -0.38 8.84 14.31; C138 -2.25 11.84 17.14; C139 -1.52 12.91 17.73; C140 -0.65 13.44 16.76; C141 -0.85 12.71 15.56; C142 -1.84 11.73 15.79; H143 -3.01 11.25 17.63; H144 -1.63 13.26 18.75; H145 0.04 14.26 16.89; H146 -0.29 12.84 14.64; H147 -2.22 11.02 15.07", "the path's end": "Al110 3.07 11.46 14.84; O111 2.49 12.86 15.79; H113 3.16 13.37 16.28; O114 2.89 10.28 16.15; H115 3.19 9.37 16.03; H116 0.80 8.85 15.11; La117 0.90 11.43 17.27; C118 1.65 12.86 19.53; C119 2.85 12.22 19.14; C120 2.71 10.84 19.38; C121 1.42 10.62 19.92; C122 0.77 11.87 20.02; H123 1.45 13.93 19.48; H124 3.73 12.71 18.74; H125 3.45 10.08 19.18; H126 1.02 9.67 20.24; H127 -0.23 12.04 20.41; C128 0.31 8.14 15.78; C129 0.42 8.49 17.24; C130 -0.84 8.61 17.75; C131 -1.82 8.37 16.69; C132 -1.16 8.09 15.55; H133 0.79 7.18 15.56; H134 1.34 8.50 17.80; H135 -1.09 8.81 18.78; H136 -2.89 8.44 16.81; H137 -1.61 7.92 14.58; C138 -1.92 11.83 17.32; C139 -1.38 13.08 17.72; C140 -0.69 13.64 16.62; C141 -0.82 12.74 15.53; C142 -1.58 11.63 15.96; H143 -2.52 11.17 17.93; H144 -1.49 13.53 18.70; H145 -0.17 14.58 16.60; H146 -0.35 12.85 14.56; H147 -1.85 10.77 15.35"}, "notes_on_the_results": {"doubts": ["The search met a form of the surface 0.39 eV below the one that it began from, and energies count from the lower. A state that doesn't share that form may be too high by about as much.", "This path's product lies 0.9 eV above the lowest that was found in r²SCAN+rVV10, so the rise to it is this path's alone, and the step's may be far lower."]}, "run_times": ["search for the lowest product with the learned potential PET-MAD and D3(BJ), 4 runs (121 to 147 atoms): 518 to 1,348 s each on 16 vCPUs (AMD EPYC).", "first guesses at the step's saddles with the learned potential PET-MAD and D3(BJ), 4 runs (121 to 147 atoms): 434 to 1,112 s each on 16 vCPUs (AMD EPYC).", "relaxations with a learned potential, and not DFT, 5 runs (116 to 147 atoms): 30 to 61 s each on one shared H100.", "checks of the proposed structures with the learned potential PET-MAD and D3(BJ), 5 runs (121 to 147 atoms): 47 to 540 s each on 8 vCPUs (AMD EPYC, Intel Xeon).", "r²SCAN+rVV10 relaxation in VASP, with the learned potential PET-MAD choosing the steps (112 atoms): 765 s on 16 vCPUs (AMD EPYC).", "r²SCAN+rVV10 single point in VASP, after a rough start in RPBE, 30 runs (112 to 147 atoms): 222 to 1,630 s each on 32 vCPUs (AMD EPYC, Intel Xeon).", "r²SCAN+rVV10 relaxation of a molecule in VASP, with the learned potential PET-MAD choosing the steps, 5 runs (3 to 31 atoms): 92 to 3,383 s each on 8 vCPUs (AMD EPYC, Intel Xeon).", "r²SCAN+rVV10 single point of a molecule in VASP, after a rough start in RPBE, 5 runs (3 to 31 atoms): 86 to 717 s each on 8 vCPUs (AMD EPYC, Intel Xeon).", "r²SCAN+rVV10 relaxation in VASP, with the learned potential PET-MAD choosing the steps, 26 runs (116 to 147 atoms): 248 to 2,267 s each on 32 vCPUs (AMD EPYC, Intel Xeon).", "search for the step's paths with the learned potential PET-MAD and D3(BJ) (147 atoms): 8,746 s on 16 vCPUs (AMD EPYC).", "searches for saddles and their ends with a learned potential, and not DFT, 3 runs (147 atoms): 28 to 348 s each on one shared H100.", "turning groups about their bonds, with no energies: 5 s on 4 vCPUs (AMD EPYC).", "r²SCAN+rVV10 search for saddles and their ends in VASP, with the learned potential PET-MAD choosing the steps (147 atoms): 9,458 s on 32 vCPUs (Intel Xeon).", "relaxations with the learned potential PET-MAD and D3(BJ) (136 atoms): 222 s on 16 vCPUs (AMD EPYC).", "rev-vdW-DF2 single point in VASP, after a rough start in RPBE, 6 runs (116 to 147 atoms): 226 to 1,037 s each on 16 vCPUs (AMD EPYC, Intel Xeon).", "RPBE single point in VASP, after a rough start in RPBE, 6 runs (116 to 147 atoms): 202 to 831 s each on 16 vCPUs (AMD EPYC, Intel Xeon).", "HSE06-D3(BJ) single point in VASP, after a rough start in RPBE, 6 runs (116 to 147 atoms): 501 to 912 s each on 32 vCPUs (AMD EPYC, Intel Xeon).", "rev-vdW-DF2 single point of a molecule in VASP, after a rough start in RPBE, 2 runs (11 to 31 atoms): 161 to 1,277 s each on 8 vCPUs (AMD EPYC, Intel Xeon).", "RPBE single point of a molecule in VASP, after a rough start in RPBE, 2 runs (11 to 31 atoms): 73 to 498 s each on 8 vCPUs (AMD EPYC, Intel Xeon).", "HSE06-D3(BJ) single point of a molecule in VASP, after a rough start in RPBE, 2 runs (11 to 31 atoms): 51 to 2,410 s each on 8 vCPUs (AMD EPYC, Intel Xeon).", "r²SCAN+rVV10 force constants by finite differences in VASP, 5 runs (116 to 147 atoms): 3,407 to 15,800 s each on 32 vCPUs (AMD EPYC, Intel Xeon).", "r²SCAN+rVV10 force constants by finite differences in VASP, 2 runs (11 to 31 atoms): 2,359 to 7,269 s each on 8 vCPUs (AMD EPYC)."]}